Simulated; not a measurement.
{"formula": "Bi2Sb2Te3", "space_group": "R-3m", "property": "electron–phonon coupling and superconductivity", "method": {"name": "An attempt at harmonic phonons and their coupling to the electrons by linear response in r²SCAN, without spin–orbit coupling", "program": "dft", "known_error": "In our tests on 39 superconductors it gave 0.3 to 5.5 times the measured transition temperature, and typically 1.3 times, on 20 its λ was typically 1.5 times the value inferred from experiment, and a few metals that hardly superconduct, or don't, got transitions of up to 12 K."}, "notes": ["The run wasn't on the structure given, but on the one to which it relaxes again in r²SCAN without dispersion forces."], "caution": "The crystal's structure or ground state is in some doubt; see the notes after the results.", "values": {"electron_phonon_coupling_lambda": null, "superconducting_temperature_K": null}, "structure": {"cell": {"a": 4.372, "c": 42.358}, "sites": [["Bi", "6c", 0, 0, 0.1468], ["Sb", "6c", 0, 0, 0.2879], ["Te", "3a", 0, 0, 0], ["Te", "6c", 0, 0, 0.4181]], "relaxed_in": "r²SCAN+rVV10", "starting_structure": "a calculated one from the Materials Project"}, "ground_state": {"method": "r²SCAN+rVV10", "program": "dft", "energy_above_hull_meV_per_atom": 95, "magnetic_order": "none"}, "notes_on_the_results": {"notes": ["No value is given. On its mesh of k-points, and without spin–orbit coupling, r²SCAN gives it a gap of about 0.5 eV, so the linear response wasn't started. The crystal may be a semiconductor, or a semimetal whose small pockets that mesh misses.", "The remaining notes are on the crystal's structure and ground state.", "The ground state's bands, in r²SCAN+rVV10, touch or overlap only slightly, and that functional can close a real gap."]}, "run_times": {"this_property": ["r²SCAN single point (7 atoms, 49 k-points): 7 s on 4 vCPUs (Intel Xeon).", "r²SCAN relaxation, 2 runs (7 atoms): 17 s (100 k-points, 5 steps) and 29 s (196 k-points, 7 steps) on 4 vCPUs (Intel Xeon).", "Together these used 3.5 vCPU-minutes."]}}